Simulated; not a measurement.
{"formula": "Ca2YTaO6", "space_group": "Pc", "property": "elastic stiffness", "method": {"name": "r²SCAN, from the stresses under strains of about 1% with the atoms relaxed, at 0 K", "program": "dft", "known_error": "In our tests of r²SCAN on semiconductors and insulators without moments, the bulk modulus was typically 6% from the measured one (167 crystals), and the shear modulus 4%, mostly too high (57)."}, "notes": ["The constants are the independent ones, in Voigt's notation, with x along a and y in the plane of a and b.", "The first three moduli are a polycrystal's, as Hill's means of Reuss's and Voigt's bounds, and they give the sound speeds and the Debye temperature. The hydrostatic bulk modulus is a single crystal's, in the limit of zero pressure. The minimum conductivity is Cahill's estimate of what vibrations alone would carry in the same solid fully disordered, at high temperature, and isn't the crystal's.", "An elastically stable crystal can still have unstable vibrations.", "The values leave out spin–orbit coupling.", "The remaining notes are on the crystal's structure and ground state.", "In a wide-gap oxide of Ti, V, Nb, Ta, Mo or W, the gap in r²SCAN is typically 0 to 15% below the measured edge of absorption, by our tests."], "values": {"bulk_modulus_GPa": 130, "shear_modulus_GPa": 68.5, "young_modulus_GPa": 175, "poisson_ratio": 0.28, "elastically_stable": true, "elastic_constants_GPa": {"C11": 219, "C12": 97.5, "C13": 71.4, "C22": 272, "C23": 87.1, "C33": 190, "C44": 69.3, "C55": 73.7, "C66": 62.5, "C15": -4.4, "C25": -13.9, "C35": 14.8, "C46": 2.1}, "density_g_per_cm3": 5.68, "hydrostatic_bulk_modulus_GPa": 128, "bulk_modulus_bounds_GPa": [128, 133], "shear_modulus_bounds_GPa": [67.5, 69.5], "universal_anisotropy_index": 0.18, "bulk_over_shear_modulus": 1.9, "young_moduli_along_x_y_z_GPa": [174, 206, 148], "linear_compressibilities_along_x_y_z_per_TPa": [2.7, 1.55, 3.56], "longitudinal_sound_speed_km_per_s": 6.24, "transverse_sound_speed_km_per_s": 3.47, "mean_sound_speed_km_per_s": 3.87, "debye_temperature_K": 489, "minimum_lattice_thermal_conductivity_W_per_m_K": 1.3}, "structure": {"cell": {"a": 5.54, "b": 5.838, "c": 9.725, "beta": 124.04}, "sites": [["Ca", "2a", 0, 0.1978, 0], ["Ca", "2a", 0.2318, 0.2483, 0.7465], ["Y", "2a", 0.4541, 0.3093, 0.4827], ["Ta", "2a", 0.7346, 0.2425, 0.2492], ["O", "2a", 0.0921, 0.0699, 0.3127], ["O", "2a", 0.3939, 0.4144, 0.2074], ["O", "2a", 0.5113, 0.0538, 0.6743], ["O", "2a", 0.6227, 0.3191, 0.0226], ["O", "2a", 0.8268, 0.182, 0.4792], ["O", "2a", 1.0003, 0.485, 0.8339]], "relaxed_in": "r²SCAN", "starting_structure": "a guess, made by putting other elements into another crystal's structure, and relaxing or resizing it with learned potentials"}, "ground_state": {"method": "r²SCAN", "program": "dft", "energy_above_hull_meV_per_atom": 15, "magnetic_order": "none"}, "notes_on_the_results": {"notes": ["The remaining notes are on the crystal's structure and ground state.", "Another structure of this formula, one from Alexandria in space group P2_1/c, lies 13 meV per atom below the crystal."]}, "run_times": {"this_property": ["r²SCAN relaxation in a fixed cell for the elastic constants, 9 runs (20 atoms, 72 k-points): from 14 s (3 steps) to 32 s (6 steps) on 16 vCPUs (AMD EPYC), summing to 3.8 min."]}}